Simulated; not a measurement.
{"series": "RuO(C6H6)* → Ru(C6H6)* + O* (C6H6 is benzene, C6H6), on the clean faces of conductors", "what_changes": "the face", "about": "These values are gathered from the members' own records, and the series may have further members that aren't given here. A pair of members is compared in the methods that have both. The methods disagree on it if two put it in opposite orders, each by more than any stated margin, and it's otherwise too close to tell if one is within that margin. Signs are counted likewise. A percentage is null where the mean size is within the margin. Agreement between methods doesn't show that they're right.", "quantities": [{"quantity": "the reaction's energy, in eV", "methods_and_checks": ["Plane-wave PAW DFT. rev-vdW-DF2 made the structures and vibrations, from starts that learned potentials proposed, and r²SCAN+rVV10, optB88-vdW and RPBE are single points on those structures. optB88-vdW is close kin to rev-vdW-DF2, so their agreement shows little, and RPBE has no dispersion, so it binds large fragments too weakly. A star marks what is adsorbed. Each fragment is alone in its cell on a clean face, where a film that grows is crowded and rough. Energies are electronic, with no zero-point energy unless they say so. Against 9 binding energies of H, O and small molecules on Ru, Rh and Ir, derived from measurements, the mean absolute error was 0.33 eV (29% of the mean size) in rev-vdW-DF2, 0.49 (43%) in r²SCAN+rVV10, 0.33 (29%) in optB88-vdW and 0.29 (25%) in RPBE. In rev-vdW-DF2, all of them were too strong. RPBE's error is mostly that of NH₃ and two alkanes, which it binds too weakly or not at all. In rev-vdW-DF2, 7 differences between them of over 0.2 eV (0.61 on average) were 25% off, and 100% had the right sign. So rev-vdW-DF2 missed our pass mark (0.2 eV and 25%, with differences under 50% off and 85% right in sign). Trends between faces are barely tested. No measured case had a halogen, a precursor or a large ligand, or was on Mo or a compound. In all 26 whole reactions that were checked against tabulated enthalpies (of metal halides, carbonyls and RuO₄), all four methods put the way from the gaseous precursor to the film too far uphill, by a mean 1.6 to 1.9 eV a molecule (47% to 57% of the mean size). Their spread doesn't show this error, and how it's shared among the steps is unknown."], "members": [{"member": "Ru(0001)", "note": "RuO(C6H6)* has a ring that lies on the slab, and holds its Ru by only one carbon, so it's well on the way to splitting.", "rev-vdW-DF2": -0.5, "r²SCAN+rVV10": -0.5, "optB88-vdW": -0.66, "RPBE": -1.18}, {"member": "Ru(10-11)", "note": "Ru(C6H6)* has a ring that lies on the slab, and holds its Ru by only one carbon, so it's well on the way to splitting.", "rev-vdW-DF2": -0.27, "r²SCAN+rVV10": -0.27, "optB88-vdW": -0.16, "RPBE": -0.09}, {"member": "Ru(10-15)", "rev-vdW-DF2": -0.56, "r²SCAN+rVV10": -0.61, "optB88-vdW": -0.64, "RPBE": -0.73}], "agreement": {"margin": 0.05, "all methods but RPBE": {"on_each_member's_sign": {"agree": 3, "disagree": 0}, "on_each_pair's_order": {"agree": 2, "disagree": 0, "too_close_to_tell": 1}}, "all methods": {"on_each_member's_sign": {"agree": 3, "disagree": 0}, "on_each_pair's_order": {"agree": 2, "disagree": 1}}, "r²SCAN+rVV10 against rev-vdW-DF2": {"on_each_member's_sign": {"agree": 3, "disagree": 0}, "on_each_pair's_order": {"agree": 3, "disagree": 0}, "mean_difference": -0.0167, "mean_absolute_difference_as_percent_of_the_mean_size": 3.8, "mean_absolute_difference_in_changes_between_members_as_percent_of_their_mean_size": 17.2}, "optB88-vdW against rev-vdW-DF2": {"on_each_member's_sign": {"agree": 3, "disagree": 0}, "on_each_pair's_order": {"agree": 2, "disagree": 0, "too_close_to_tell": 1}, "mean_difference": -0.0433, "mean_absolute_difference_as_percent_of_the_mean_size": 26.3, "mean_absolute_difference_in_changes_between_members_as_percent_of_their_mean_size": 93.1}, "RPBE against rev-vdW-DF2": {"on_each_member's_sign": {"agree": 3, "disagree": 0}, "on_each_pair's_order": {"agree": 2, "disagree": 1}, "mean_difference": -0.223, "mean_absolute_difference_as_percent_of_the_mean_size": 77.4, "mean_absolute_difference_in_changes_between_members_as_percent_of_their_mean_size": 296.6}}}, {"quantity": "the barrier, as the rise from the reactants to the highest of them, the top and the products, in eV", "methods_and_checks": ["Plane-wave PAW DFT. rev-vdW-DF2 made the structures and vibrations, from starts that learned potentials proposed, and r²SCAN+rVV10, optB88-vdW and RPBE are single points on those structures. optB88-vdW is close kin to rev-vdW-DF2, so their agreement shows little, and RPBE has no dispersion, so it binds large fragments too weakly. A star marks what is adsorbed. Each fragment is alone in its cell on a clean face, where a film that grows is crowded and rough. Energies are electronic, with no zero-point energy unless they say so. Against 15 barriers of small molecules on Ru, Rh, Ir and NiAl, derived from measurements (three are those of functionals that match molecular beams, one of them RPBE), the mean absolute error was 0.41 eV (46% of the mean size) in rev-vdW-DF2, 0.50 (55%) in r²SCAN+rVV10, 0.35 (39%) in optB88-vdW and 0.16 (18%) in RPBE. On average rev-vdW-DF2 put the 7 from the gas 0.56 eV (77%) too low, the 5 splittings on the surface 0.29 eV (31%) too low and the 3 recombinations 0.28 eV (22%) too high. In rev-vdW-DF2, 29 differences between them of over 0.2 eV (0.87 on average) were 58% off, and 86% had the right sign. So rev-vdW-DF2 missed our pass mark (0.2 eV and 25%, with differences under 50% off and 85% right in sign). RPBE met it. Trends between faces are barely tested. No measured case had a halogen, a precursor or a large ligand, or was on Mo or a silicide. In all 26 whole reactions that were checked against tabulated enthalpies (of metal halides, carbonyls and RuO₄), all four methods put the way from the gaseous precursor to the film too far uphill, by a mean 1.6 to 1.9 eV a molecule (47% to 57% of the mean size). Their spread doesn't show this error, and how it's shared among the steps is unknown."], "members": [{"member": "Ru(0001)", "note": "RuO(C6H6)* has a ring that lies on the slab, and holds its Ru by only one carbon, so it's well on the way to splitting.", "rev-vdW-DF2": 0.29, "r²SCAN+rVV10": 0.35, "optB88-vdW": 0.14, "RPBE": 0.0}, {"member": "Ru(10-11)", "note": "Ru(C6H6)* has a ring that lies on the slab, and holds its Ru by only one carbon, so it's well on the way to splitting. ", "rev-vdW-DF2": 0.32, "r²SCAN+rVV10": 0.38, "optB88-vdW": 0.29, "RPBE": 0.31}, {"member": "Ru(10-15)", "rev-vdW-DF2": 0.28, "r²SCAN+rVV10": 0.28, "optB88-vdW": 0.19, "RPBE": 0.24}], "agreement": {"margin": 0.05, "all methods but RPBE": {"on_each_member's_sign": {"agree": 3, "disagree": 0}, "on_each_pair's_order": {"agree": 0, "disagree": 0, "too_close_to_tell": 3}}, "all methods": {"on_each_member's_sign": {"agree": 2, "disagree": 0, "too_close_to_tell": 1}, "on_each_pair's_order": {"agree": 0, "disagree": 1, "too_close_to_tell": 2}}, "r²SCAN+rVV10 against rev-vdW-DF2": {"on_each_member's_sign": {"agree": 3, "disagree": 0}, "on_each_pair's_order": {"agree": 0, "disagree": 0, "too_close_to_tell": 3}, "mean_difference": 0.04, "mean_absolute_difference_as_percent_of_the_mean_size": 13.5, "mean_absolute_difference_in_changes_between_members_as_percent_of_their_mean_size": null}, "optB88-vdW against rev-vdW-DF2": {"on_each_member's_sign": {"agree": 3, "disagree": 0}, "on_each_pair's_order": {"agree": 0, "disagree": 0, "too_close_to_tell": 3}, "mean_difference": -0.09, "mean_absolute_difference_as_percent_of_the_mean_size": 30.3, "mean_absolute_difference_in_changes_between_members_as_percent_of_their_mean_size": null}, "RPBE against rev-vdW-DF2": {"on_each_member's_sign": {"agree": 2, "disagree": 0, "too_close_to_tell": 1}, "on_each_pair's_order": {"agree": 0, "disagree": 0, "too_close_to_tell": 3}, "mean_difference": -0.113, "mean_absolute_difference_as_percent_of_the_mean_size": 38.2, "mean_absolute_difference_in_changes_between_members_as_percent_of_their_mean_size": null}}}]}